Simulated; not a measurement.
{"formula": "TbVO4", "space_group": "I4_1/amd", "property": "Seebeck coefficient against doping and temperature", "of": {"carriers": "electrons"}, "method": {"name": "Boltzmann equation at a constant relaxation time, on HSE06's bands without spin–orbit coupling, as our own script fitted them to its levels and r²SCAN's", "program": "Our DFT code and BoltzTraP2 26.3.1", "known_error": "In our only tests with gaps over 1 eV in r²SCAN, on three oxides and TiCoSb, whose gaps reach 2.2 eV, it fell short of all 14 measured coefficients, typically by a third. Those tests were with spin–orbit coupling."}, "notes": ["BoltzTraP2 interpolated the bands from 112 k-points that symmetry leaves distinct, and misses further points near the edges by about 1 meV.", "Each mass is that of one parabolic band with as many electrons and the same conductivity or Seebeck coefficient.", "The values without an axis are for grains of all orientations side by side.", "While one sign of carrier conducts, the coefficient depends on how the relaxation time changes with energy, and not on its length. The second set of values has scattering in proportion to the density of states, which in doped crystals missed measurements by more, nearly always falling short, and sometimes had the wrong sign.", "The highest power factor is sought among the dopings of 10¹⁷ to 10²¹ per cm³ that give the coefficient the carriers' own sign, and leave the Fermi level within 0.5 eV of the gap.", "Doping only moves the Fermi level in the static crystal's bands, which is crude at 10²¹ per cm³. Phonon drag and polarons are left out, and whether the crystal can be so doped or so heated isn't calculated.", "The remaining notes are on the crystal's structure and ground state.", "Tb is calculated as trivalent, with its 4f electrons held in the core, so their moment and levels are left out. Its PAW file is pslibrary's, regenerated with an added f projector that was set by agreement with VASP.", "Tb's filled 4f level can really lie above the anions' bands, and narrow the gap greatly.", "The gap in r²SCAN is usually too narrow, unless a real 4f level lies inside it."], "caution": "Some of these results are doubtful; see the notes after them.", "structure": {"origin_choice": 2, "cell": {"a": 7.157, "c": 6.291}, "sites": [["Tb", "4a", 0, 0.75, 0.125], ["V", "4b", 0, 0.25, 0.375], ["O", "16h", 0, 0.0667, 0.2015]], "relaxed_in": "r²SCAN", "starting_structure": "a measured one from the Crystallography Open Database"}, "values": {"net_doping_per_cm3": [1e+18, 1e+19, 1e+20, 1e+21], "seebeck_coefficient_microvolt_per_K": {"300 K": [-506, -310, -133, -35], "600 K": [-597, -399, -209, -68], "900 K": [-651, -453, -259, -97]}, "seebeck_coefficient_with_scattering_by_density_of_states_microvolt_per_K": {"300 K": [-454, -261, -96, -15], "600 K": [-545, -348, -161, -32], "900 K": [-596, -398, -206, -51]}, "seebeck_coefficient_by_axis_microvolt_per_K": {"a": {"300 K": [-506, -310, -133, -35], "600 K": [-598, -400, -210, -70], "900 K": [-652, -454, -260, -99]}, "c": {"300 K": [-506, -310, -132, -34], "600 K": [-596, -398, -208, -66], "900 K": [-649, -451, -258, -95]}}, "conductivity_over_relaxation_time_1e18_per_ohm_m_s": {"300 K": [0.025, 0.25, 2.5, 20], "600 K": [0.024, 0.24, 2.3, 20], "900 K": [0.022, 0.22, 2.2, 19]}, "conductivity_over_relaxation_time_by_axis_1e18_per_ohm_m_s": {"a": {"300 K": [0.022, 0.22, 2.2, 18], "600 K": [0.021, 0.21, 2.1, 18], "900 K": [0.02, 0.2, 2.0, 17]}, "c": {"300 K": [0.031, 0.31, 3.0, 25], "600 K": [0.029, 0.29, 2.9, 24], "900 K": [0.027, 0.27, 2.7, 23]}}, "fermi_level_above_the_conduction_band_bottom_eV": {"300 K": [-0.09, -0.02, 0.06, 0.3], "600 K": [-0.23, -0.11, 0.03, 0.29], "900 K": [-0.4, -0.22, -0.02, 0.27]}, "conductivity_mass_in_electron_masses": {"300 K": [1.1, 1.1, 1.1, 1.4], "600 K": [1.2, 1.2, 1.2, 1.4], "900 K": [1.3, 1.3, 1.3, 1.5]}, "seebeck_mass_in_electron_masses": {"300 K": [1.1, 1.1, 1.1, 1.2], "600 K": [1.1, 1.1, 1.1, 1.2], "900 K": [1.1, 1.1, 1.1, 1.2]}, "highest_power_factor_over_relaxation_time_1e10_W_per_m_K2_s": {"300 K": 4.3, "600 K": 12, "900 K": 20}, "doping_at_that_power_factor_per_cm3": {"300 K": 9e+19, "600 K": 3e+20, "900 K": 5e+20}, "seebeck_coefficient_at_that_power_factor_microvolt_per_K": {"300 K": -138, "600 K": -140, "900 K": -144}, "gap_of_these_bands_eV": 4.49}, "ground_state": {"method": "r²SCAN", "program": "our DFT code", "energy_above_hull_meV_per_atom": 0, "magnetic_order_without_4f_moments": "none"}, "notes_on_the_results": {"notes": ["The bands are r²SCAN's, corrected by a fit to HSE06's own levels at 57 k-points. Near the edges the fit misses a point that is left out of it by about 1 meV, on average.", "The bands have a gap of 4.49 eV, against a gap of 3.34 eV in r²SCAN. The 4f electrons of Tb are held in the core. That leaves out their moments, which would scatter the carriers, and their levels, which may lie in the gap and trap them.", "Within 0.3 eV of their bottom, the conduction bands have minima at Γ (one valley).", "These bands leave out spin–orbit coupling, which our DFT code can't give with the PAW files that we made to hold 4f in the core. It would change the coefficient wherever it splits or moves a band's edge. In VASP's r²SCAN, the bands have a gap of 3.34 eV with it, and a gap of 3.34 eV without.", "The remaining notes are on the crystal's structure and ground state.", "An estimate puts this formula's other structure higher. It rests on a stored DFT result in our DFT code's r²SCAN+rVV10, shifted by a fit to the scale of our DFT code's r²SCAN. Only the shift depends on a structure that a learned potential relaxed."]}, "run_times": {"this_property": ["Our DFT code, r²SCAN single point with band energies, 3 runs (12 atoms, 4×4×4 k-mesh): from 11 s (bands at 9 k-points) to 28 s (bands at 104 k-points) on 4 vCPUs (Intel Xeon), summing to 54 s.", "Gaussian-process model of a hybrid's correction to the bands, 3 runs: 1 to 2 s each on 4 vCPUs, summing to 4 s.", "Our DFT code, HSE06 single point with band energies, 2 runs (12 atoms, 32 k-points, light settings): 68 s (bands at 28 k-points) and 82 s (bands at 20 k-points) on 16 vCPUs.", "BoltzTraP2, band interpolation and Boltzmann transport (12 atoms, 12 bands, 112 irreducible k-points): 7 s on 4 vCPUs (AMD EPYC).", "BoltzTraP2, band interpolation and search for valleys (12 atoms, 12 bands, 112 irreducible k-points): 2 s on 4 vCPUs (AMD EPYC).", "Together these used 44 vCPU-minutes."]}}